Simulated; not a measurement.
{"formula": "Ti2CSb", "space_group": "R-3m", "property": "Mössbauer parameters", "of": {"nucleus": "121Sb"}, "method": {"name": "r²SCAN", "program": "dft", "known_error": "In our tests its isomer shifts missed 16 measured ones by 0.5 mm/s on average, and its quadrupole couplings missed 83 measured ones of various elements, three of them Sb's, by 10% in the median."}, "notes": ["The parameters are for atoms at rest. Velocities are for the γ ray of 37.13 keV. The coupling is eQVzz, for the ground level's tabulated quadrupole moment Q of −543 mb (Stone, IAEA, INDC(NDS)-0833, 2021).", "The isomer shift is against InSb, from the density at the nucleus by a straight line that is fitted to the measured shifts of 16 sites. In our tests that line put InSb itself at +0.47 mm/s, and not at zero. How well it ranks similar crystals hasn't been tested.", "Spin–orbit coupling is left out, which can move the gradients at and beside Sb. In our tests it moved some heavy elements' by next to nothing, and Bi's in Bi₂Se₃ by over half."], "values": {"sites": {"Sb": {"isomer_shift_mm_per_s": -0.42, "quadrupole_coupling_mm_per_s": 12.14, "Vzz_1e21_V_per_m2": -27.7, "asymmetry": 0, "Vzz_axis": "along c"}}}, "structure": {"cell": {"a": 3.232, "c": 20.157}, "sites": [["Ti", "6c", 0, 0, 0.2807], ["C", "3a", 0, 0, 0], ["Sb", "3b", 0, 0, 0.5]], "relaxed_in": "r²SCAN", "starting_structure": "a calculated one from the Alexandria database"}, "ground_state": {"method": "r²SCAN", "program": "dft", "energy_above_hull_meV_per_atom": 55, "magnetic_order": "none"}, "notes_on_the_results": {"notes": ["By Löwdin's projections, Sb's valence shell holds 1.67 s and 3.60 p electrons, of which the p orbital along the axis of Vzz holds 1.41 electrons, and the two across it 1.10 each on average. These counts move charge from anions to cations, so they compare only between sites with like neighbours, and to about 0.03 electron. In our tests such counts followed large changes of a gradient, but not always those of about 10%. In a few test crystals an s electron was worth about −19 mm/s of shift, and a p electron +1.", "The remaining notes are on the crystal's structure and ground state.", "Another structure of this formula, one from Alexandria in space group P6_3/mmc, lies 47 meV per atom below the crystal."]}, "run_times": {"this_property": ["r²SCAN single point with electric field gradients (4 atoms, 17,150 k-points): 18 s on 16 vCPUs (Intel Xeon).", "r²SCAN single point with electric field gradients (4 atoms, 6,250 k-points): 31 s on 4 vCPUs (Intel Xeon).", "r²SCAN single point (4 atoms, 4,096 k-points): 34 s on 4 vCPUs (Intel Xeon).", "Together these used 9.1 vCPU-minutes."]}}